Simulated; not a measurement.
{"formula": "CuScZrS4", "space_group": "Imma", "property": "relaxed structure and formation energy", "method": {"name": "r²SCAN", "program": "dft", "known_error": "On compounds other than oxides and halides in our tests, it missed measured formation enthalpies by 0.06 eV per atom and volumes by 1.6% on average. Its competing phases and elements may have used any of our builds. Put on one zero, their energies agreed within 0.13 meV per atom in nine of ten, but about one magnetic run in fifty ended in another state."}, "notes": ["A learned potential took the relaxation's first steps, and DFT finished it. No distortion of lower symmetry was looked for, except any that an order of spins or orbitals brings, so the crystal may be unstable against one.", "The hull is built from a list of measured and predicted phases of these elements, in the same method. Most of those were relaxed by a learned potential and then loosely by DFT, which in a few left the potential's cell as it was.", "In our tests the cohesive energies of 22 transition metals missed by 0.4 eV per atom on average, and a compound carries its elements' errors in proportion.", "A label such as S1 counts that element's sites, in the structure's order.", "Our list of phases has no other structure of this formula, so none was compared.", "r²SCAN puts Cu's and Ag's filled d levels too high, so such a compound's gap is typically 0.6 to 1.1 eV too narrow, and can close."], "caution": "Some of these results are doubtful; see the notes after them.", "values": {"formation_energy_eV_per_atom": -1.653, "energy_above_hull_meV_per_atom": 0, "cohesive_energy_eV_per_atom": 5.29, "band_gap_eV": 0.08, "gap_is_direct": true, "least_direct_gap_eV": 0.08, "density_g_per_cm3": 3.85, "volume_Å3_per_atom": 20.23, "magnetic_order": "none", "dimensions_of_bonding": 3, "is_polar": false, "nearest_neighbours_Å": {"Cu–S": 2.3, "Zr–S": 2.56, "Sc–S": 2.57}, "neighbours": {"Cu": "4 S (2 at 2.30 and 2 at 2.32 Å) [CuS₄ tetrahedron]", "Sc": "6 S (4 at 2.57 and 2 at 2.59 Å) [ScS₆ octahedron]", "Zr": "6 S (2 at 2.56 and 4 at 2.58 Å) [ZrS₆ octahedron]", "S1": "1 Cu at 2.32 Å, 2 Zr at 2.58 Å and 1 Sc at 2.59 Å", "S2": "1 Cu at 2.30 Å, 1 Zr at 2.56 Å and 2 Sc at 2.57 Å"}, "shortest_distances_of_other_pairs_Å": {"Sc–Sc": 3.68, "Sc–Zr": 3.69, "Zr–Zr": 3.69}, "lowest_mixture_of_other_formulas": [{"formula": "CuScS2", "space_group": "P3m1", "share_of_atoms": 0.571, "formation_energy_eV_per_atom": -1.493, "structure_is_from": "the Materials Project"}, {"formula": "ZrS2", "space_group": "P-3m1", "share_of_atoms": 0.429, "formation_energy_eV_per_atom": -1.793, "structure_is_from": "the Materials Project"}], "energy_above_that_mixture_meV_per_atom": -31}, "structure": {"cell": {"a": 7.38, "b": 7.361, "c": 10.428}, "sites": [["Cu", "4e", 0, 0.25, 0.6207], ["Sc", "4a", 0, 0, 0], ["Zr", "4c", 0.25, 0.25, 0.25], ["S", "8h", 0, 0.0054, 0.2487], ["S", "8i", 0.2435, 0.25, 0.0048]], "relaxed_in": "r²SCAN", "before_relaxation": {"source": "a calculated one from the Alexandria database", "space_group": "Imma", "cell": {"a": 7.401, "b": 7.403, "c": 10.468}, "sites": [["Cu", "4e", 0, 0.25, 0.6206], ["Sc", "4a", 0, 0, 0], ["Zr", "4c", 0.25, 0.25, 0.25], ["S", "8h", 0, 0.0052, 0.2486], ["S", "8i", 0.2429, 0.25, 0.0046]]}}, "notes_on_the_results": {"notes": ["With a gap as narrow as this crystal's, r²SCAN can put the wrong valley lowest, as it does in Ge.", "Through its 4 S, Cu shares corners with 6 Sc and 6 Zr. Through its 6 S, Sc shares edges with 2 Sc and 4 Zr, and corners with 6 Cu. Through its 6 S, Zr shares edges with 4 Sc and 2 Zr, and corners with 6 Cu.", "The formation energy is relative to fcc Cu, hcp Sc (ferromagnetic in r²SCAN, unlike the real metal; the moments lower that metal by about 40 meV per Sc atom), ω-Zr (lower in r²SCAN than its usual form) and orthorhombic S₈.", "The relaxed crystal is itself among the listed phases, one from Alexandria.", "No lower state came from starting with parallel spins.", "The band gap is direct, at Γ."]}, "run_times": {"relaxation_and_ground_state": ["The learned potential PET-MAD, first guess at the structure, which DFT may not use (14 atoms): 13 s on 4 vCPUs (AMD EPYC).", "r²SCAN single point, 2 runs (14 atoms): 10 s (3×3×3 k-mesh, spin-polarised) and 12 s (5×5×5 k-mesh, light settings) on 4 vCPUs (AMD EPYC).", "r²SCAN single point, 3 runs (14 atoms): from 11 s (5×5×5 k-mesh, spin-polarised, light settings) to 17 s (300 k-points) on 16 vCPUs (AMD EPYC), summing to 42 s.", "r²SCAN relaxation (14 atoms, 5×5×5 k-mesh, 4 steps): 12 s on 16 vCPUs (AMD EPYC).", "r²SCAN single point with band energies (14 atoms, 192 k-points, bands at 153 k-points): 16 s on 16 vCPUs (AMD EPYC).", "r²SCAN single point with band energies, 2 runs (14 atoms, 192 k-points, bands at 4 k-points): 19 s each on 4 vCPUs (AMD EPYC).", "Together these used 24 vCPU-minutes."]}}